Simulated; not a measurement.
{"formula": "Na7Co2O6", "space_group": "C2/c", "property": "the gap and the moments in a hybrid functional", "method": {"name": "a repeat of a hybrid functional, starting from the crystal as relaxed in r²SCAN", "program": "VASP 6.6.1; our DFT code", "settings": {"hybrid": "HSE06"}, "the_first_calculation_was_run_in": "HSE06", "as_run": ["HSE06 couldn't be repeated in VASP. The electrons settled in another state on a coarse k-mesh in HSE06. There our DFT code itself has a gap of 0.19 eV, and VASP a gap of 0.38 eV."], "the_first_calculation_in_general": "Bands and any moments are made self-consistent in the hybrid from the ground state's magnetic order, with atoms held and without spin–orbit coupling. The less a crystal screens, the more exact exchange it needs. In our tests against 125 nonmagnetic solids' measured gaps, HSE06 was mostly nearer where PBE0 gave under 5 eV, which averaged 0.5 too wide. PBE0 was nearer above. Beyond 6.5 eV both fell short. Our DFT code gives the levels and the moments, and our own scripts find the band edges among them.", "caveats": ["The ground state's runs didn't search the filling of the open d or f shell, so a state of lower energy, perhaps with a gap, may have been missed.", "Those differ slightly, which adds to the error of any difference between the runs, and can by itself fail a check."]}, "values": {}, "structure": {"cell": {"a": 14.561, "b": 5.709, "c": 10.491, "beta": 105.27}, "sites": [["Na", "4e", 0, 0.0727, 0.25], ["Na", "8f", 0.0598, 0.362, 0.6508], ["Na", "8f", 0.1678, 0.4071, 0.4053], ["Na", "8f", 0.2251, 0.0343, 0.8069], ["Co", "8f", 0.1249, 0.1143, 0.0388], ["O", "8f", 0.0955, 0.2301, 0.8749], ["O", "8f", 0.1209, 0.2712, 0.1883], ["O", "8f", 0.1751, 0.1739, 0.5838]], "relaxed_in": "r²SCAN", "starting_structure": "a measured one from the Crystallography Open Database"}, "notes_on_the_results": {"notes": ["HSE06 couldn't be repeated in VASP. The electrons settled in another state on a coarse k-mesh in HSE06. There our DFT code itself has a gap of 0.19 eV, and VASP a gap of 0.38 eV."]}, "run_times": {"this_calculation": ["Our DFT code, HSE06 single point with band energies (30 atoms, 3 k-points, bands at 2 k-points, spin-polarised): 2.0 min on 16 vCPUs (AMD EPYC)."]}}